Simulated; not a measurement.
{"reaction": "TiCl → Ti + Cl", "what": "Loss of Cl from titanium monochloride as a radical, in the gas", "about": "Each species is calculated as one uncharged molecule in vacuum, in its lowest form found, whatever its form in a real solid, liquid or vapour. Molecules are chosen to fill series, and some have never been made.", "series": ["Loss of Cl from MCl as a radical, in the gas", "Loss of X from TiX as a radical, in the gas", "Loss of Cl from TiClₙ as a radical, in the gas"], "method": {"program": "The DFT code, in Gaussian basis sets, with all electrons and scalar relativity (X2C).", "structures": "Shapes, conformers and spins were searched with the learned potential OrbMol-v2. The lowest few of each spin were then relaxed in PBE0-D3(BJ), which also gave the harmonic vibrations. That used x2c-TZVPPall on C and H, and the energies' basis on other atoms.", "energies": "Single points on those structures, each with a search for lower electronic states, in x2c-TZVPPall (quadruple zeta from K on) with added diffuse functions, and with no counterpoise correction. Open shells are unrestricted, and so is a singlet where that lowers it. Each species has the spin that is lowest in ωB97M-V, which is the main method. ωB97M(2) is a double hybrid. Its second-order term can fail badly for a partly filled d shell, above all in the first row.", "CCSD(T)": "On restricted Hartree–Fock orbitals, in x2c-TZVPPall, plus MP2's change on going to x2c-QZVPPall with added diffuse functions. Hf to Hg instead have cc-pwCVTZ-PP and cc-pwCVQZ-PP, with core potentials. The valence is correlated, with any shells just under it, and the rest is frozen. It isn't extrapolated to a complete basis.", "thermal_terms": "An ideal gas at 1 bar, of rigid rotors with PBE0-D3(BJ)'s unscaled harmonic vibrations. The entropy of modes under about 100 cm⁻¹ is damped by Grimme's formula. Only one conformer counts, so entropies and free energies of floppy molecules are rough. All the methods share these terms, and the spin–orbit shift.", "charges_and_bond_orders": "Intrinsic charges and spin populations come from the DFT code's own form of intrinsic atomic orbitals, and bond orders are Wiberg–Mayer indices in similar orbitals.", "spin_orbit_coupling": "Only degenerate radicals' first-order lowering is counted, from their PBE0 orbitals, or for a free atom from the DFT code's built-in PBE atom."}, "check_against_measurements": "On 30 measured transition metals' bond enthalpies (nearly all to F, Cl or methyl, and none of them to Zr or Hf), ωB97M-V is off by a mean of 18 kJ/mol (4.8%), and passes the marks that were set beforehand. Its changes between like molecules are 23% off, and 47 of the 49 clear ones have the right sign. The other methods' mean errors are PBE0-D3(BJ) 3.7%, r²SCAN-D4 6.2%, ωB97M(2) 5.3%, CCSD(T) 3.8% on 25. CCSD(T)'s leaves out 1 case with a free Cu atom or opposed spins, withheld by a rule made after this check showed that such values can be far off.", "check_of_the_search": "Of 139 random reactions that were searched again, with 2.5 times the effort and other random starts, 0 of 263 species and 2 of 32 saddles came out over 4 kJ/mol lower. The largest fall in a barrier was 41 kJ/mol (13%). The reaction enthalpies moved by a mean of 0.1 kJ/mol (0.04%). That leaves out 1 whose repeat hadn't ended.", "doubts": ["Some of these results are doubtful; see the notes after them."], "products_less_reactants": {"enthalpy_at_298_K_kJ_per_mol": {"ωB97M-V": 424.0, "PBE0-D3(BJ)": 460.0, "r²SCAN-D4": 492.9, "ωB97M(2)": 416.5, "CCSD(T)": 407.5}, "agreement": "The 5 values agree on its sign. They span 85 kJ/mol, or 20% of ωB97M-V's.", "its_parts_kJ_per_mol": {"ωB97M-V electronic energy": 427.6, "spin–orbit shift": -4.3, "PBE0-D3(BJ) zero-point energy": -2.4, "heating to 298 K": 3.1}, "PBE0-D3(BJ)_entropy_at_298_K_J_per_mol_K": 94, "ωB97M-V_Gibbs_energy_at_1_bar_kJ_per_mol": {"298 K": 396, "500 K": 377, "700 K": 357}, "D3(BJ)_dispersion's_part_of_PBE0's_value_kJ_per_mol": 3.3}, "the_broken_bond_in_PBE0-D3(BJ)": {"ligand": "Cl", "distances_Å": {"Ti–Cl": 2.249}, "bond_order": 0.84, "relaxed_force_constant_N_per_m": 199, "ligand's_intrinsic_charge_e": -0.55, "ligand's_Bader_charge_e": -0.72, "electronic_energy_to_part_the_unrelaxed_fragments_kJ_per_mol": 462, "their_relaxation_afterwards_kJ_per_mol": {"the rest": 0, "the ligand": 0}}, "ceilings_on_the_rate": {"method": "A rough ceiling, as no path was searched: the equilibrium constant, times the rate at which the two products would rejoin if every collision of hard spheres 5 Å across did so, and at most kT/h. A barrier to rejoining, a change of spin or the need to line up makes the real rate lower, perhaps by powers of ten. It's the forward rate alone, in the high-pressure limit, so a small molecule at a reactor's pressure can be far slower, and a surface far faster. The rates aren't checked against measurements, and an error of 10 kJ/mol changes one 8-fold at 300 °C. The methods share their entropies, whose error can be tenfold too, and isn't in the spread.", "200 °C": {"log10_of_the_rate_per_s": {"ωB97M-V": -31.9, "PBE0-D3(BJ)": -35.9, "r²SCAN-D4": -39.5, "ωB97M(2)": -31.1, "CCSD(T)": -30.1}, "spread_across_methods_in_powers_of_ten": 9.4, "in_ωB97M-V": {"set_by": "the products' parting", "ΔH_kJ_per_mol": 425, "log10_of_the_prefactor_of_exp(−ΔH/RT)_per_s": 15.0}}, "300 °C": {"log10_of_the_rate_per_s": {"ωB97M-V": -23.8, "PBE0-D3(BJ)": -27.1, "r²SCAN-D4": -30.1, "ωB97M(2)": -23.1, "CCSD(T)": -22.3}, "spread_across_methods_in_powers_of_ten": 7.8, "in_ωB97M-V": {"set_by": "the products' parting", "ΔH_kJ_per_mol": 426, "log10_of_the_prefactor_of_exp(−ΔH/RT)_per_s": 15.1}}, "400 °C": {"log10_of_the_rate_per_s": {"ωB97M-V": -18.0, "PBE0-D3(BJ)": -20.8, "r²SCAN-D4": -23.4, "ωB97M(2)": -17.5, "CCSD(T)": -16.8}, "spread_across_methods_in_powers_of_ten": 6.6, "in_ωB97M-V": {"set_by": "the products' parting", "ΔH_kJ_per_mol": 427, "log10_of_the_prefactor_of_exp(−ΔH/RT)_per_s": 15.1}}}, "species": [{"species": "TiCl", "name": "titanium monochloride", "formula": "ClTi", "spin": "quartet", "⟨S²⟩_in_ωB97M-V": 3.754, "spins_tried": ["doublet", "quartet"], "electronic_energies_of_other_low_spins_over_this_one_kJ_per_mol": {"broken-symmetry doublet (a mixture of spins, with ⟨S²⟩ = 1.33 in ωB97M-V)": {"ωB97M-V": 30.3, "PBE0-D3(BJ)": 53.8, "r²SCAN-D4": 54.4, "ωB97M(2)": 32.4}}, "starts_relaxed": {"by the learned potential": 18, "by DFT, until clearly higher": 2}, "in_PBE0-D3(BJ)": {"bonds_to_the_centre": [{"ligand": "Cl", "count": 1, "distances_Å": {"Ti–Cl": 2.249}, "bond_order": 0.84, "relaxed_force_constant_N_per_m": 199, "ligand's_intrinsic_charge_e": -0.55}], "centre's_charge_e": {"intrinsic": 0.55, "Bader": 0.72}, "centre's_intrinsic_spin_population": 3.0, "dipole_moment_D": 4.05, "highest_filled_level_eV": -5.2, "orbital_gap_eV": 3.21, "zero_point_energy_kJ_per_mol": 2.4, "entropy_at_298_K_J_per_mol_K": 251, "strongest_harmonic_infrared_bands_[cm⁻¹,km/mol]": [[407, 53]], "atoms_Å": "Ti 0.000 0.000 0.000; Cl -1.486 -1.680 -0.175"}}, {"species": "Ti", "name": "titanium atom", "formula": "Ti", "spin": "triplet", "⟨S²⟩_in_ωB97M-V": 2.002, "spins_tried": ["singlet", "triplet", "quintet"], "electronic_energies_of_other_low_spins_over_this_one_kJ_per_mol": {"quintet": {"ωB97M-V": 51.4, "PBE0-D3(BJ)": 6.4, "r²SCAN-D4": -27.8, "ωB97M(2)": 74.5}, "broken-symmetry singlet (a mixture of spins, with ⟨S²⟩ = 1.00 in ωB97M-V)": {"ωB97M-V": 45.7, "PBE0-D3(BJ)": 48.2, "r²SCAN-D4": 43.3, "ωB97M(2)": 45.6}}, "in_PBE0-D3(BJ)": {"centre's_intrinsic_spin_population": 2.0, "dipole_moment_D": 0.0, "highest_filled_level_eV": -4.74, "orbital_gap_eV": 2.45, "zero_point_energy_kJ_per_mol": 0.0, "entropy_at_298_K_J_per_mol_K": 180, "atoms_Å": "Ti 0.000 0.000 0.000"}}, {"species": "Cl", "name": "chlorine atom", "formula": "Cl", "smiles": "[Cl]", "spin": "doublet", "⟨S²⟩_in_ωB97M-V": 0.752}], "notes_on_the_results": {"doubts": ["The methods disagree on the spin of Ti: the quintet is lower in r²SCAN-D4. Every value is for the triplet."]}, "run_times": ["search over shapes, conformers and spins, with the learned potential OrbMol-v2 (2 atoms): 10 s on 4 vCPUs (AMD EPYC).", "PBE0-D3(BJ) relaxations and vibrations, in the DFT code, 3 runs (1 to 2 atoms): 5 to 155 s each on 4 vCPUs (AMD EPYC, Intel Xeon).", "single points in four functionals, with PBE0's charges and bond orders, in the DFT code, 6 runs (1 to 2 atoms): 7 to 93 s each on 4 vCPUs (AMD EPYC, Intel Xeon).", "CCSD(T) in a triple-zeta basis, and MP2 in a quadruple-zeta one, in the DFT code, 3 runs (1 to 2 atoms): 4 to 37 s each on 4 vCPUs (AMD EPYC).", "PBE0-D3(BJ) single points of the two unrelaxed fragments, in the DFT code (1 atoms): 13 s on 4 vCPUs (AMD EPYC)."]}